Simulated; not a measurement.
{"formula": "LaCoNi", "space_group": "P-6m2", "property": "magnetocrystalline anisotropy and orbital moments", "method": {"name": "r²SCAN with spin–orbit coupling, in the projected form, by second variation, summed by tetrahedra", "program": "dft", "known_error": "On 20 ferromagnetic metals in our tests, given their measured structures and orders, it had the measured easy direction for 16 and the anisotropy constant within a factor of two for 10, but another order can reverse its sign. r²SCAN has no unique form for spins that can tilt. On 60 random magnets with small cells, in the DFT code but with smearing, older PAW data and coarser k-meshes, the spin–orbit part in its multicollinear form, which we trust less, differed from the projected form's by a median of 21%, and had the other sign for 6. In the projected form, second variation came within 10% of self-consistent runs for 56 of the 58 of those that had both."}, "notes": ["The anisotropy is for 0 K, and includes the dipolar energy. We haven't tested the orbital moments against measurements.", "The remaining notes are on the crystal's structure and ground state.", "r²SCAN puts the magnetic metals Cr, Fe and Co too low in energy beside many of their compounds, so one that has been made can seem unstable, most of all where that element is among its competing phases.", "r²SCAN can give a metal moments that are too large, or that the real one lacks, and can choose the wrong order."], "caution": "The crystal's structure or ground state is in some doubt; see the notes after the results.", "values": {"anisotropy_constant_MJ_per_m3": 0.42, "anisotropy_energy_meV_per_magnetic_atom": 0.15, "easy_axis": "[120]", "hard_axis": "c", "direction_is_clear_of_the_k_point_error": true, "orbital_moments_μB": {"spins along [120]": {"La": -0.007, "Co": 0.082, "Ni": 0.015}, "spins along a": {"La": 0.004, "Co": 0.074, "Ni": 0.013}}}, "structure": {"cell": {"a": 4.057, "c": 4.082}, "sites": [["La", "1a", 0, 0, 0], ["Co", "1d", "1/3", "2/3", 0.5], ["Ni", "1f", "2/3", "1/3", 0.5]], "relaxed_in": "r²SCAN", "starting_structure": "a calculated one from the Alexandria database"}, "ground_state": {"method": "r²SCAN", "program": "dft", "energy_above_hull_meV_per_atom": 128, "magnetic_order": "antiferromagnetic"}, "notes_on_the_results": {"notes": ["In the calculated order, spins are opposed in 2/3 of the Co–Co pairs at 4.06 Å and in none at 4.08 Å. The real crystal's pattern can be another.", "Spin–orbit coupling is added to the collinear state by second variation. In r²SCAN the spin moments within atomic spheres are La ±0.03, Co ±1.53, Ni ±0.23 μB.", "The easiest direction is [120]. Spins along a cost 0.151 meV per magnetic atom more, and along c, the hardest, 0.272. The barrier between the first two is K = 0.42 MJ/m³, to within about 0.02 from the k-points and how they are summed. The order has less symmetry than the crystal, and this is for the domain whose spins are reversed by the shortest step along [110] and kept by that along a.", "In meV per magnetic atom, the energy along a less that along [120] is made of +0.154 from spin–orbit coupling in second variation with smearing, +0.011 from removing the smearing and −0.014 from the dipolar fields between the atoms (without a sample's shape). Half the change in each element's spin–orbit energy is La +0.003, Co +0.096, Ni +0.051. That splits what two elements cause together equally between them, and would add up to the first part if second order were exact.", "Orbital moments are means over a site's atoms, projected on orthogonalised (Löwdin) atomic orbitals, in second variation, and positive where parallel to the atom's spin.", "The dipolar part is summed over the spin density of the run without spin–orbit coupling. It leaves out each atom's field on itself, taking an atom to be all the points that lie nearest to it. With touching spheres as the atoms, it would be −0.015 meV per magnetic atom, in place of −0.014.", "In its projected form, r²SCAN sees the spin density only along the direction that is being tested, so a tilt of the spins away from that direction has no exchange field.", "The finest k-mesh has 3,600 points. The directions' energies are summed on it by tetrahedra, which have no smearing but converge more slowly with the k-mesh. The density, the spin and orbital moments and the elements' shares have a Gaussian smearing of 0.1 eV. The PAW data and the cutoff, of 561 eV, are the defaults of the DFT code.", "The remaining notes are on the crystal's structure and ground state.", "Another structure of this formula, one from Alexandria in space group Imma, lies 50 meV per atom below the crystal.", "In its magnetic order, a distortion strains the crystal by up to 1.0% and shifts atoms by up to 0.03 Å, which is averaged out in the structure that is given."]}, "run_times": {"this_property": ["r²SCAN single point (6 atoms, 450 k-points, spin-polarised): 40 s on 4 vCPUs (Intel Xeon).", "NumPy and SciPy, dipolar sum over the spin density: 3 s on 4 vCPUs (Intel Xeon).", "r²SCAN single point with force-theorem magnetic anisotropy, continued from the converged state (6 atoms, 450 k-points, 3,600-point k-mesh for the non-self-consistent bands, spin-polarised): 7.0 min on 4 vCPUs (Intel Xeon).", "Together these used 31 vCPU-minutes."]}}